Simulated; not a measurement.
{"formula": "LaCl3", "space_group": "P6_3/m", "property": "orbital make-up of the electronic states", "method": {"name": "r²SCAN+rVV10, with Löwdin's projections of the states", "program": "our DFT code", "known_error": "In our tests on 61 crystals, our DFT code and VASP agreed within 0.05 eV on a centre and 1 point on a share nine times in ten, but another choice of orbitals often changes a share by 10 to 60% of itself, and typically moves a centre by 0.1 eV, or by 0.3 for an early metal's d and 0.7 for a metal's p."}, "notes": ["Our DFT code projects the states on free atoms' orbitals, made orthogonal by Löwdin's method, and our own script averages over energy, so counts and shares are approximate.", "A shell's centre is the mean energy of the middle 80% of its filled states, over all its element's atoms, and its marks are the means around their 10% and 90% points. Its count includes its share of the bonds, so a formally empty shell has one too.", "Energies are from the valence-band top, and states are counted down to −12 eV, or −17 for La 5d and Cl 3p. A shell may have gaps between its marks, so its centre is a mean and needn't be a level. Weight in a distant band can pull a mark far out, and the centre too.", "The shares of the highest filled and the lowest empty state are means over any states that are degenerate with them. Those within 0.3 eV can differ, since a flatter band nearby can outweigh that state.", "The rest of the states lies in shells that aren't named, such as most elements' outer s, or in no orbital, as between the atoms. Most metals' empty p shells aren't projected on, so their neighbours' counts and shares take in part of that weight.", "The d shell of La is wide enough to take in part of the neighbours' states, so its weight in the filled states can be too high.", "The f shell of La is empty in the free atom, so its count is mixed in from other states, and its weight in the filled states depends much on the projection.", "r²SCAN puts the empty f levels of La too low, so their share of the lowest empty states can be too high.", "The remaining notes are on the crystal's structure and ground state.", "The gap of a halide in r²SCAN+rVV10 is typically 25 to 35% too narrow, by our tests."], "caution": "The crystal's structure or ground state is in some doubt; see the notes after the results.", "values": {"filled_shells": {"La 5d": {"electrons_per_atom": 1.5, "centre_eV": null, "lower_mark_eV": null, "upper_mark_eV": -0.9}, "La 4f": {"electrons_per_atom": 0.2, "centre_eV": -1.19, "lower_mark_eV": -2.3, "upper_mark_eV": -0.4}, "Cl 3p": {"electrons_per_atom": 5.4, "centre_eV": -1.43, "lower_mark_eV": -2.8, "upper_mark_eV": -0.3}}, "shares_within_0.3_eV_of_the_valence_band_top_percent": {"Cl 3p": 96, "La 5d": 2, "La 4f": 1, "the rest": 1}, "shares_within_0.3_eV_of_the_conduction_band_bottom_percent": {"La 4f": 96, "La 5d": 3, "Cl 3p": 1, "the rest": 1}, "shares_of_the_highest_filled_state_percent": {"Cl 3p": 97, "La 5d": 2, "the rest": 1}, "shares_of_the_lowest_empty_state_percent": {"La 4f": 98, "the rest": 2}}, "structure": {"cell": {"a": 7.461, "c": 4.37}, "sites": [["La", "2c", "1/3", "2/3", 0.25], ["Cl", "6h", 0.3861, 0.0859, 0.25]], "relaxed_in": "r²SCAN+rVV10", "starting_structure": "a calculated one from the Materials Project"}, "ground_state": {"method": "r²SCAN+rVV10", "program": "our DFT code", "energy_above_hull_meV_per_atom": 0, "magnetic_order": "none"}, "notes_on_the_results": {"notes": ["Part of La 5d lies far down, among the s bands, which pull its lower mark down to −13.5 eV, and can pull its centre too, which comes out at −3.66 eV, so neither is given as a value.", "The remaining notes are on the crystal's structure and ground state.", "Learned potentials relaxed some other structures of this formula and put them higher, and DFT didn't calculate them, so one may still be lower."]}, "run_times": {"this_property": ["Our DFT code, r²SCAN+rVV10 single point with density of states (8 atoms, 96 k-points, 1,053-point k-mesh for the density of states): 10 s on 16 vCPUs (AMD EPYC)."]}}